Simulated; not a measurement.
{"series": "Core levels after adsorption of substituted benzenes on hydroxylated monoclinic HfO₂(-111), with 2.3 terminal OH and 2.3 bridging OH per nm²", "what_changes": "the substituent", "about": "These values are gathered from the members' own records, and the series may have further members that aren't given here. A pair of members is compared in the methods that have both. The methods disagree on it if two put it in opposite orders, each by more than any stated margin, and it's otherwise too close to tell if one is within that margin. Signs are counted likewise. A percentage is null where the mean size is within the margin. Agreement between methods doesn't show that they're right.", "quantities": [{"quantity": "shift of the named atom's line from the free molecule's, in eV", "methods_and_checks": ["Plane-wave PAW DFT in VASP 6.6.1, as the difference of total energies with and without a core hole, corrected on a surface for the hole's periodic images. Each functional takes the same structure, which r²SCAN+rVV10 in our DFT code relaxed, mostly from a learned potential's proposal. Each element's binding energies are tied to one measured line, so the functionals' agreement on their size shows little, and it's their changes between members that test them. The runs have a frozen core, and on our test molecules r²SCAN's 2p shifts of Al, Si, P and S were on average 6 to 7% larger than all-electron PySCF's, by up to 0.6 eV, and some metals' were off by as large a share or more. A small shift whose initial- and final-state parts nearly cancel can be off by a larger one. A member with unlike atoms of an element gives the sort that its note names. Unless the quantity names an element, that atom can be of another element from one member to the next, as the one that binds comes first. Outside metals each face has its own zero, its vacuum level, so a change of binding energy between faces includes that of their potentials, and spectra wouldn't show it as it stands. Members can differ in their site and coverage, and their own records have the known errors."], "members": [{"member": "aniline", "note": "1s of N in aniline, bonded to 2 H and C, and to Hf of the surface; counted from free aniline's N bonded to 2 H and C; its sort is unchecked against measurements", "r²SCAN": -0.45, "HSE06": -0.4, "PBEsol": -0.52}, {"member": "PhSH", "note": "2p3/2 of S in PhSH, bonded to H and C, and to Hf of the surface; counted from free PhSH's S bonded to H and C; its sort is unchecked against measurements", "r²SCAN": -1.08, "HSE06": -1.03, "PBEsol": -1.13}, {"member": "benzaldehyde", "note": "1s of O in benzaldehyde, bonded to C, and to Hf of the surface; counted from free benzaldehyde's O bonded to C; its sort is unchecked against measurements", "r²SCAN": 0.57, "HSE06": 0.58, "PBEsol": 0.48}], "agreement": {"margin": 0.1, "all methods": {"on_each_member's_sign": {"agree": 3, "disagree": 0}, "on_each_pair's_order": {"agree": 3, "disagree": 0}}, "HSE06 against r²SCAN": {"on_each_member's_sign": {"agree": 3, "disagree": 0}, "on_each_pair's_order": {"agree": 3, "disagree": 0}, "mean_difference": 0.0367, "mean_absolute_difference_as_percent_of_the_mean_size": 5.2, "mean_absolute_difference_in_changes_between_members_as_percent_of_their_mean_size": 2.4}, "PBEsol against r²SCAN": {"on_each_member's_sign": {"agree": 3, "disagree": 0}, "on_each_pair's_order": {"agree": 3, "disagree": 0}, "mean_difference": -0.07, "mean_absolute_difference_as_percent_of_the_mean_size": 10.0, "mean_absolute_difference_in_changes_between_members_as_percent_of_their_mean_size": 2.4}}}, {"quantity": "C 1s binding energy from the clean face's vacuum level, in eV", "methods_and_checks": ["Plane-wave PAW DFT in VASP 6.6.1, as the difference of total energies with and without a core hole, corrected on a surface for the hole's periodic images. Each functional takes the same structure, which r²SCAN+rVV10 in our DFT code relaxed, mostly from a learned potential's proposal. Each element's binding energies are tied to one measured line, so the functionals' agreement on their size shows little, and it's their changes between members that test them. The runs have a frozen core, and on our test molecules r²SCAN's 2p shifts of Al, Si, P and S were on average 6 to 7% larger than all-electron PySCF's, by up to 0.6 eV, and some metals' were off by as large a share or more. A small shift whose initial- and final-state parts nearly cancel can be off by a larger one. A member with unlike atoms of an element gives the sort that its note names. Unless the quantity names an element, that atom can be of another element from one member to the next, as the one that binds comes first. Outside metals each face has its own zero, its vacuum level, so a change of binding energy between faces includes that of their potentials, and spectra wouldn't show it as it stands. Members can differ in their site and coverage, and their own records have the known errors."], "members": [{"member": "aniline", "note": "1s of C in aniline, bonded to 2 C and N; its sort is unchecked against measurements", "r²SCAN": 291.09, "HSE06": 291.18, "PBEsol": 291.09}, {"member": "PhSH", "note": "1s of C in PhSH, bonded to 2 C and S; its sort is unchecked against measurements", "r²SCAN": 290.39, "HSE06": 290.46, "PBEsol": 290.42}, {"member": "benzaldehyde", "note": "1s of C in benzaldehyde, bonded to H, O and C; its own record has a doubt; its sort is unchecked against measurements. Its energy was slow to settle, probably as electrons drifted into a level that the hole pulls down, so every functional's value may include some or all of that transfer. Its values, but for PBEsol's, are from a second start, which stops sooner, with less transfer of electrons, and where a transfer is real the first may be the better.", "HSE06": 293.39, "PBEsol": 292.86}]}, {"quantity": "shift from the substrate's own line, of a surface atom that the species has changed, in eV", "methods_and_checks": ["Plane-wave PAW DFT in VASP 6.6.1, as the difference of total energies with and without a core hole, corrected on a surface for the hole's periodic images. Each functional takes the same structure, which r²SCAN+rVV10 in our DFT code relaxed, mostly from a learned potential's proposal. Each element's binding energies are tied to one measured line, so the functionals' agreement on their size shows little, and it's their changes between members that test them. The runs have a frozen core, and on our test molecules r²SCAN's 2p shifts of Al, Si, P and S were on average 6 to 7% larger than all-electron PySCF's, by up to 0.6 eV, and some metals' were off by as large a share or more. A small shift whose initial- and final-state parts nearly cancel can be off by a larger one. A member with unlike atoms of an element gives the sort that its note names. Unless the quantity names an element, that atom can be of another element from one member to the next, as the one that binds comes first. Outside metals each face has its own zero, its vacuum level, so a change of binding energy between faces includes that of their potentials, and spectra wouldn't show it as it stands. Members can differ in their site and coverage, and their own records have the known errors."], "members": [{"member": "aniline", "note": "4f7/2 of surface Hf bonded to 6 O, and to N of the species; its sort is unchecked against measurements", "r²SCAN": -0.29, "HSE06": -0.3, "PBEsol": -0.28}, {"member": "PhSH", "note": "4f7/2 of surface Hf bonded to 6 O, and to S of the species; its sort is unchecked against measurements", "r²SCAN": 0.04, "HSE06": 0.05, "PBEsol": 0.04}, {"member": "benzaldehyde", "note": "4f7/2 of surface Hf bonded to 6 O, and to O of the species; its sort is unchecked against measurements", "r²SCAN": 0.31, "HSE06": 0.35, "PBEsol": 0.29}], "agreement": {"margin": 0.1, "all methods": {"on_each_member's_sign": {"agree": 2, "disagree": 0, "too_close_to_tell": 1}, "on_each_pair's_order": {"agree": 3, "disagree": 0}}, "HSE06 against r²SCAN": {"on_each_member's_sign": {"agree": 2, "disagree": 0, "too_close_to_tell": 1}, "on_each_pair's_order": {"agree": 3, "disagree": 0}, "mean_difference": 0.0133, "mean_absolute_difference_as_percent_of_the_mean_size": 9.4, "mean_absolute_difference_in_changes_between_members_as_percent_of_their_mean_size": 8.3}, "PBEsol against r²SCAN": {"on_each_member's_sign": {"agree": 2, "disagree": 0, "too_close_to_tell": 1}, "on_each_pair's_order": {"agree": 3, "disagree": 0}, "mean_difference": -0.00333, "mean_absolute_difference_as_percent_of_the_mean_size": 4.7, "mean_absolute_difference_in_changes_between_members_as_percent_of_their_mean_size": 5.0}}}]}